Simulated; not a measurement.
{"formula": "LaGeSi", "space_group": "I-4m2", "property": "plasma frequency and Fermi velocity", "method": {"name": "r²SCAN", "program": "The DFT code and BoltzTraP2 26.3.1", "known_error": "In our tests on 28 metals, its plasma frequencies missed the measured ones by 13% in the median and were mostly too high, most of all in the magnets Fe and FeSn, at 1.7 and 2.6 times the measured."}, "notes": ["BoltzTraP2 interpolated the bands from 330 irreducible k-points. The sums over the Fermi surface are at 300 K, without spin–orbit coupling. The plasma frequency is Drude's, unscreened. All electrons are taken to have one mean free path λ, which isn't calculated. Correlations that make electrons heavier are left out."], "caution": "The crystal's structure or ground state is in some doubt; see the notes after the results.", "values": {"plasma_frequency_eV": 4.76, "rms_fermi_velocity_1e5_m_per_s": 6.13, "resistivity_times_mean_free_path_1e-16_ohm_m2": 14.7, "lowest_plasma_frequency_eV": 4.54, "highest_plasma_frequency_eV": 5.17, "resistivity_times_mean_free_path_along_best_axis_1e-16_ohm_m2": 13.3, "resistivity_times_mean_free_path_along_worst_axis_1e-16_ohm_m2": 15.5}, "structure": {"cell": {"a": 4.318, "c": 14.782}, "sites": [["La", "2a", 0, 0, 0], ["La", "2c", 0, 0.5, 0.25], ["Ge", "4e", 0, 0, 0.4127], ["Si", "4f", 0, 0.5, 0.6704]], "relaxed_in": "r²SCAN", "starting_structure": "a calculated one from the Open Quantum Materials Database"}, "ground_state": {"method": "r²SCAN", "program": "dft", "energy_above_hull_meV_per_atom": 27, "magnetic_order": "none"}, "notes_on_the_results": {"notes": ["The plasma frequency is 4.54 eV in the ab plane and 5.17 along c, with a root mean square of 4.76. On their own k-mesh, these sums have 0.53 states per eV and atom at the Fermi level.", "The resistivity times λ is 15.5 × 10⁻¹⁶ Ω m² in the ab plane and 13.3 along c, with a harmonic mean of 14.7.", "The remaining notes are on the crystal's structure and ground state.", "Another structure of this formula, one from OQMD in space group Imma, lies 10 meV per atom below the crystal."]}, "run_times": {"this_property": ["r²SCAN single point with band energies, 2 runs (6 atoms, 400 k-points): 27 s (bands at 60 k-points) and 43 s (bands at 161 k-points) on 4 vCPUs (Intel Xeon).", "r²SCAN single point with band energies, 3 runs (6 atoms, 400 k-points): from 8 s to 22 s (both of those: bands at 320 k-points) on 16 vCPUs, summing to 43 s.", "BoltzTraP2, band interpolation and Boltzmann transport, 3 runs (6 atoms): from 6 s (3 bands, 60 irreducible k-points) to 11 s (4 bands, 330 irreducible k-points) on 4 vCPUs (Intel Xeon), summing to 25 s.", "Together these used 18 vCPU-minutes."]}}